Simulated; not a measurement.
{"material": "amorphous SiO₂/largely crystalline HfO₂ with an oxide layer of 50% Ca and 50% Pr", "family": "dipole layers between amorphous silica and largely crystalline hafnia", "design": {"dopant": "Pr", "codopant": "Ca", "share": 50}, "added_cations_1e14_per_cm2": {"Ca": 3.63, "Pr": 3.63}, "method": "Learned potentials made this structure. NEP89 quenched the two films, and PET-MAD relaxed them, and then, with every mass set to 25 u, melted the middle of the stack at 5000 K, held it at 3200 K for 4.5 ps, cooled it to 1400 K in 9 ps and then to 100 K, and relaxed it. r²SCAN in our DFT code at 500 eV (PAW, Γ point, dipole correction) then relaxed it for up to 12 steps, towards 0.12 eV/Å. Atoms tagged 0 stayed where the potentials put them, and those tagged 2 moved as one body. The undoped stacks' and crystalline oxides' values were calculated beforehand in our DFT code, with the same PAW files. A threshold shift is the vacuum step of a blank, which is the same stack with a layer of HfO₂, less this stack's. The learned potential is poor for open 4f shells, so it melted La in place of Pr, and only the DFT relaxation tells the two apart. There Pr is trivalent, with its 4f electrons held in the core, so their levels are left out of the gap.", "check_against_measurements": "This method missed its check: for six elements, differences between mean shifts were 0.32 V off, where 0.25 was allowed and predicting no change gives 0.44. That supports a large change's direction, and not its size. The other quantities are unchecked. No measured shift was compared for Ca. No measured shift was compared for Pr.", "limits": "There is no silicon channel, gate metal or fixed charge, and the layer was put at the interface by hand. The potentials have no explicit long-range electrostatics. PET-MAD's energies favour large dipoles more than r²SCAN's do, so it probably exaggerates differences between layers. The slab's free faces can set its gap. The melt's height is fixed by an assumed volume for each oxide, which the added thickness mostly repeats.", "note": "This is one small glass. Its step scatters from glass to glass by 0.6 to 1.2 V, depending on the layer, so only the mean of many is a prediction. A state's shares are as our DFT code divides it among the atoms, and another division would give other shares.", "caution": "Some of these results are doubtful; see the notes after them.", "zero_of_the_shifts": "The blank only adds HfO₂ to HfO₂, which should shift nothing, yet its vacuum step lies 0.26 ± 0.05 V from that of the stack with no layer, for an unknown cause. So the zero of these shifts is unsure by about that much, and those from the blank were mostly more negative than the measured ones.", "threshold_shift_of_all_cells_V": {"mean": -0.807, "standard_error": 0.086, "cells": 125, "mean_from_the_stack_with_no_layer": -0.549}, "r2SCAN": {"vacuum_step_hafnia_less_silica_eV": -0.071, "slab_gap_eV": 3.896, "highest_filled_state_shares": {"O": 0.94, "Si": 0.0, "Hf": 0.04, "Ca": 0.0, "Pr": 0.01}, "lowest_empty_state_shares": {"O": 0.66, "Si": 0.29, "Hf": 0.01, "Ca": 0.01, "Pr": 0.03}, "threshold_shift_V": -1.537, "largest_force_left_eV_per_angstrom": 0.089, "dopants": {"Ca": {"effective_coordination_number": 5.24, "oxygen_bond_angstrom": 2.343, "share_of_its_oxygens_on_Si": 0.32, "share_of_its_oxygens_on_Hf": 0.73}, "Pr": {"effective_coordination_number": 5.03, "oxygen_bond_angstrom": 2.402, "share_of_its_oxygens_on_Si": 0.25, "share_of_its_oxygens_on_Hf": 0.75}}, "Si_O_Si_bridges": 45, "oxygens_on_one_Si": 6, "O_O_bonds": 0}, "structure_from_the_learned_potentials": {"cell_angstrom": [10.5, 10.5, 29.0], "elements": "O O O Si O Si O Si O O O Si Si O Si O Si O O Si O O O Si Si O O O Si Si O Si O Si O Si O Si O Si O O Si O Si O O O O Si O O O O O O O O O O Si O Si O Si O O O O O Si O Hf Hf O Hf O O O O O O Hf O Hf Hf O Hf O Hf O O O O O Hf Hf Hf O O Hf O Hf O O O O Hf Hf O O O Hf O O O Hf O O Hf O O O Hf O O O O O O Hf O Hf O O O Hf O O Hf O O Hf O O O O Ca O Ca Pr O O Pr Ca Ca Pr Pr O O O O", "tags": "111010011010001111101001000000111001010101100100101101010011110010001110222112122122121111221112111212121121212122121122212221212111212212121221111111111111111111", "positions_angstrom": [[2.482, 5.392, 9.728], [0.734, 0.999, 12.59], [4.476, 10.473, 9.731], [3.048, 6.274, 8.505], [5.569, 5.714, 9.86], [3.704, 4.766, 6.04], [3.866, 1.414, 7.55], [1.937, 0.632, 11.628], [0.121, 8.211, 12.067], [5.513, 8.206, 5.425], [6.725, 5.216, 12.055], [8.765, 9.824, 6.358], [5.03, 0.634, 8.367], [2.208, 0.648, 5.601], [3.43, 8.507, 12.763], [6.092, 3.047, 10.68], [5.637, 7.161, 9.063], [8.42, 7.151, 11.056], [8.306, 1.703, 9.971], [8.962, 6.721, 6.549], [4.128, 4.302, 11.702], [8.94, 5.704, 7.829], [10.147, 10.12, 5.513], [1.242, 7.407, 11.192], [7.987, 1.631, 8.344], [7.657, 6.452, 5.578], [0.04, 3.918, 8.986], [5.44, 9.821, 7.476], [5.764, 9.775, 5.868], [8.961, 4.293, 8.625], [8.391, 9.551, 12.205], [5.469, 9.619, 10.717], [1.418, 3.698, 11.271], [3.611, 1.467, 5.95], [2.461, 5.691, 5.437], [5.589, 4.56, 11.035], [8.666, 0.412, 7.548], [7.09, 1.815, 11.118], [1.766, 6.825, 7.684], [0.831, 9.565, 9.259], [6.324, 6.992, 7.622], [8.303, 4.633, 10.073], [2.837, 3.361, 12.115], [6.371, 1.542, 8.417], [6.106, 6.777, 6.017], [1.448, 0.334, 10.085], [8.414, 3.063, 7.695], [5.112, 5.533, 5.614], [1.641, 8.265, 9.864], [1.471, 6.856, 6.075], [6.237, 8.441, 9.868], [9.788, 9.24, 9.821], [4.819, 0.511, 5.273], [2.526, 3.505, 13.67], [8.879, 8.308, 6.954], [3.11, 1.801, 11.672], [3.632, 4.993, 7.66], [3.628, 3.132, 5.627], [2.561, 7.226, 12.118], [6.37, 0.353, 11.256], [9.214, 8.588, 11.26], [4.796, 8.786, 11.911], [1.202, 9.896, 6.02], [1.726, 8.403, 5.54], [8.277, 5.579, 11.437], [1.096, 9.805, 7.624], [4.09, 7.516, 8.703], [7.354, 10.024, 5.541], [9.192, 4.965, 12.591], [0.395, 6.064, 10.74], [1.042, 4.726, 10.064], [10.402, 6.494, 5.807], [4.117, 9.433, 23.293], [9.374, 9.428, 23.305], [5.264, 0.68, 23.727], [5.561, 9.432, 19.523], [6.607, 6.039, 17.578], [0.338, 2.428, 21.908], [1.498, 9.086, 18.05], [5.589, 5.932, 21.908], [5.26, 4.182, 23.722], [1.091, 6.097, 18.147], [4.113, 5.929, 23.292], [8.12, 2.428, 21.722], [0.083, 9.605, 19.578], [1.455, 0.68, 22.19], [8.904, 6.877, 18.863], [2.058, 7.464, 16.982], [6.37, 4.157, 20.118], [10.408, 5.948, 19.728], [0.34, 9.429, 21.91], [8.115, 5.931, 21.721], [1.034, 4.038, 19.9], [0.685, 7.749, 20.22], [8.97, 4.43, 19.744], [1.45, 7.678, 22.186], [2.438, 0.468, 17.794], [7.968, 0.538, 18.31], [9.591, 2.144, 18.136], [2.824, 0.684, 23.665], [9.867, 1.896, 16.105], [0.017, 7.674, 23.72], [4.721, 5.588, 16.935], [5.259, 7.68, 23.723], [1.274, 0.672, 19.896], [9.178, 0.635, 20.064], [8.078, 0.68, 23.683], [7.226, 5.817, 19.458], [4.114, 2.429, 23.295], [2.927, 2.395, 18.097], [2.863, 5.926, 21.703], [5.378, 4.214, 15.588], [1.451, 4.178, 22.188], [2.868, 9.44, 21.705], [8.865, 5.804, 15.426], [5.595, 9.433, 21.913], [9.791, 2.598, 19.994], [0.994, 0.752, 16.284], [2.82, 4.181, 23.661], [9.372, 2.425, 23.305], [0.335, 5.927, 21.905], [6.38, 7.592, 20.088], [8.074, 7.68, 23.678], [6.705, 4.18, 22.204], [0.017, 4.177, 23.722], [6.614, 9.499, 17.845], [2.867, 2.427, 21.704], [3.661, 0.377, 16.244], [2.821, 7.682, 23.655], [3.917, 10.202, 18.959], [7.618, 10.473, 13.867], [4.097, 7.534, 17.007], [9.369, 5.926, 23.304], [0.766, 7.633, 15.526], [8.074, 4.179, 23.678], [8.124, 9.437, 21.722], [2.022, 4.176, 17.939], [0.021, 0.677, 23.725], [9.331, 9.62, 17.97], [6.709, 0.681, 22.207], [6.479, 0.666, 19.941], [5.594, 2.43, 21.914], [6.704, 7.681, 22.205], [5.814, 0.779, 14.359], [0.701, 3.597, 16.578], [9.349, 0.425, 14.66], [9.59, 3.215, 14.585], [4.562, 2.79, 19.782], [3.981, 4.716, 18.503], [5.146, 9.285, 15.771], [8.452, 7.757, 16.621], [7.269, 8.856, 14.941], [2.665, 5.41, 16.306], [4.221, 2.178, 15.052], [9.89, 2.664, 12.395], [0.817, 9.855, 14.36], [0.576, 5.14, 14.847], [7.552, 4.314, 14.476], [7.732, 2.066, 12.566], [7.828, 1.472, 16.571], [3.61, 8.387, 14.31], [2.516, 9.812, 12.391]]}, "structure_after_r2SCAN": {"cell_angstrom": [10.5, 10.5, 29.0], "elements": "O O O Si O Si O Si O O O Si Si O Si O Si O O Si O O O Si Si O O O Si Si O Si O Si O Si O Si O Si O O Si O Si O O O O Si O O O O O O O O O O Si O Si O Si O O O O O Si O Hf Hf O Hf O O O O O O Hf O Hf Hf O Hf O Hf O O O O O Hf Hf Hf O O Hf O Hf O O O O Hf Hf O O O Hf O O O Hf O O Hf O O O Hf O O O O O O Hf O Hf O O O Hf O O Hf O O Hf O O O O Ca O Ca Pr O O Pr Ca Ca Pr Pr O O O O", "tags": "111010011010001111101001000000111001010101100100101101010011110010001110222112122122121111221112111212121121212122121122212221212111212212121221111111111111111111", "positions_angstrom": [[2.49, 5.397, 9.719], [0.884, 1.068, 12.481], [4.457, 10.435, 9.71], [3.048, 6.274, 8.505], [5.606, 5.732, 9.849], [3.704, 4.766, 6.04], [3.866, 1.414, 7.55], [2.01, 0.701, 11.444], [0.129, 8.258, 12.023], [5.513, 8.206, 5.425], [6.762, 5.21, 12.053], [8.765, 9.824, 6.358], [5.03, 0.634, 8.367], [2.208, 0.648, 5.601], [3.392, 8.53, 12.621], [6.103, 3.067, 10.649], [5.642, 7.173, 9.063], [8.414, 7.189, 11.095], [8.324, 1.722, 9.963], [8.962, 6.721, 6.549], [4.147, 4.359, 11.638], [8.94, 5.704, 7.829], [10.147, 10.12, 5.513], [1.215, 7.451, 11.115], [7.987, 1.631, 8.344], [7.657, 6.452, 5.578], [0.04, 3.918, 8.986], [5.44, 9.821, 7.476], [5.764, 9.775, 5.868], [8.961, 4.293, 8.625], [8.404, 9.686, 12.136], [5.479, 9.617, 10.712], [1.427, 3.758, 11.252], [3.611, 1.467, 5.95], [2.461, 5.691, 5.437], [5.626, 4.583, 11.02], [8.666, 0.412, 7.548], [7.078, 1.827, 11.096], [1.766, 6.825, 7.684], [0.797, 9.599, 9.231], [6.324, 6.992, 7.622], [8.282, 4.665, 10.043], [2.885, 3.372, 12.008], [6.371, 1.542, 8.417], [6.106, 6.777, 6.017], [1.398, 0.432, 9.946], [8.414, 3.063, 7.695], [5.112, 5.533, 5.614], [1.634, 8.318, 9.81], [1.471, 6.856, 6.075], [6.25, 8.455, 9.847], [9.768, 9.257, 9.788], [4.819, 0.511, 5.273], [2.595, 3.44, 13.562], [8.879, 8.308, 6.954], [3.175, 1.87, 11.42], [3.632, 4.993, 7.66], [3.628, 3.132, 5.627], [2.56, 7.227, 11.995], [6.359, 0.384, 11.165], [9.193, 8.653, 11.257], [4.854, 8.748, 11.929], [1.202, 9.896, 6.02], [1.726, 8.403, 5.54], [8.303, 5.602, 11.42], [1.096, 9.805, 7.624], [4.09, 7.516, 8.703], [7.354, 10.024, 5.541], [9.276, 4.918, 12.474], [0.374, 6.118, 10.639], [1.037, 4.762, 10.037], [10.402, 6.494, 5.807], [4.171, 9.486, 22.84], [9.428, 9.481, 22.853], [5.318, 0.733, 23.274], [5.647, 9.466, 19.14], [6.717, 6.079, 17.138], [0.391, 2.481, 21.456], [1.567, 9.092, 17.626], [5.643, 5.985, 21.456], [5.314, 4.236, 23.27], [1.261, 6.141, 17.769], [4.167, 5.983, 22.84], [8.174, 2.481, 21.27], [0.11, 9.624, 19.106], [1.509, 0.733, 21.738], [9.021, 6.942, 18.422], [2.163, 7.477, 16.533], [6.475, 4.215, 19.669], [10.511, 5.985, 19.287], [0.394, 9.483, 21.457], [8.169, 5.985, 21.269], [1.099, 4.052, 19.453], [0.734, 7.8, 19.775], [9.062, 4.478, 19.292], [1.504, 7.732, 21.734], [2.574, 0.46, 17.544], [7.988, 0.549, 17.796], [9.395, 2.237, 17.641], [2.878, 0.738, 23.213], [10.096, 1.8, 15.75], [0.071, 7.728, 23.268], [4.831, 5.597, 16.562], [5.313, 7.734, 23.271], [1.263, 0.749, 19.411], [9.196, 0.662, 19.55], [8.132, 0.734, 23.231], [7.34, 5.872, 19.012], [4.168, 2.483, 22.842], [3.127, 2.423, 17.654], [2.916, 5.98, 21.251], [5.47, 4.118, 15.317], [1.505, 4.231, 21.735], [2.922, 9.494, 21.253], [8.966, 5.612, 15.226], [5.649, 9.486, 21.461], [9.812, 2.616, 19.529], [1.304, 0.805, 15.909], [2.874, 4.234, 23.209], [9.426, 2.479, 22.852], [0.389, 5.98, 21.452], [6.478, 7.632, 19.65], [8.128, 7.734, 23.226], [6.759, 4.234, 21.752], [0.07, 4.23, 23.27], [6.634, 9.554, 17.431], [2.921, 2.481, 21.252], [3.908, 0.276, 16.141], [2.874, 7.735, 23.203], [3.935, 10.177, 18.796], [7.69, 10.616, 13.934], [4.195, 7.534, 16.664], [9.423, 5.979, 22.851], [0.67, 7.557, 15.231], [8.127, 4.232, 23.226], [8.178, 9.491, 21.27], [2.171, 4.201, 17.594], [0.075, 0.73, 23.273], [9.408, 9.698, 17.46], [6.763, 0.734, 21.755], [6.53, 0.753, 19.474], [5.648, 2.483, 21.462], [6.758, 7.734, 21.752], [5.767, 0.788, 14.1], [0.843, 3.539, 16.302], [9.613, 0.242, 14.469], [9.783, 3.065, 14.257], [4.776, 2.762, 19.318], [4.12, 4.754, 18.135], [5.217, 9.221, 15.458], [8.692, 7.69, 16.159], [7.325, 8.862, 14.701], [2.77, 5.432, 15.906], [4.177, 2.151, 14.954], [9.919, 2.583, 12.082], [0.999, 9.762, 14.124], [0.626, 5.051, 14.551], [7.654, 4.06, 14.332], [7.748, 2.112, 12.524], [7.873, 1.332, 15.882], [3.314, 8.498, 14.194], [2.597, 9.826, 12.06]]}, "notes_on_the_results": {"known_limit": "Where our DFT code holds a lanthanide's 4f shell in the core, it uses pslibrary's PAW files with an added f projector. That projector was set by agreement with VASP, so a repeat in VASP isn't wholly independent. "}, "run_times": ["melt and quench of 2 cells with the learned potential PET-MAD, 64 runs (162 atoms): 2,072 to 5,404 s each on 4 vCPUs (AMD EPYC, Intel Xeon).", "r²SCAN relaxation in our DFT code, 126 runs (162 atoms): 146 to 1,388 s each on 16 vCPUs (AMD EPYC, Intel Xeon).", "HSE06 single point in our DFT code, 4 runs (162 atoms): 453 to 1,267 s each on 16 vCPUs (AMD EPYC, Intel Xeon)."]}